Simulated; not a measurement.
{"formula": "C4H9NaO7", "space_group": "P-1", "property": "dielectric response", "method": {"name": "r²SCAN perturbation theory for the field, and r²SCAN+rVV10 finite displacements for the vibrations, at 0 K", "program": "dft"}, "notes": ["Any group that turns in the real crystal, and would add to the static permittivity, is held here in one orientation.", "The indices and the reflectance, at normal incidence, hold well below the gap and above the vibrations, and the polarisability is by Clausius and Mossotti's relation. A single permittivity is a mean over directions, and the single index and the reflectance follow from the mean electronic permittivity. The principal indices are listed lowest first, and the birefringence is their spread.", "Tensors have x along a and y in the plane of a and b, and a Born tensor is that of the atom at its site's listed position, with a row for each direction of the field. An element's sites are numbered in the structure's order.", "The listed frequencies are harmonic, at Γ and transverse, with each degenerate set given once. Stability away from Γ wasn't calculated.", "The remaining notes are on the crystal's structure and ground state.", "The gap in r²SCAN+rVV10 is typically 20 to 30% too narrow, by our tests."], "caution": "Some of these results are doubtful; see the notes after them.", "values": {"static_permittivity": 4.14, "electronic_permittivity": 2.33, "ionic_permittivity": 1.82, "refractive_index": 1.52, "principal_refractive_indices": [1.412, 1.517, 1.638], "birefringence": 0.226, "reflectance_below_the_gap": 0.043, "electronic_polarisability_Å3_per_formula_unit": 13.9, "static_permittivity_tensor": [[3.76, 0.15, 0.58], [0.15, 3.54, 0.11], [0.58, 0.11, 5.13]], "electronic_permittivity_tensor": [[2.33, 0.02, 0.1], [0.02, 1.99, 0.02], [0.1, 0.02, 2.65]], "born_charges_e": [{"site": "Na", "mean": 1.16, "tensor": [[1.03, 0.02, 0.02], [0.02, 1.04, -0.01], [-0.04, 0.01, 1.42]]}, {"site": "H1", "mean": 0.69, "tensor": [[0.35, -0.03, 0.21], [-0.01, 0.38, -0.04], [0.24, -0.05, 1.34]]}, {"site": "H2", "mean": 0.58, "tensor": [[0.72, 0.04, -0.5], [0.01, 0.35, -0.02], [-0.41, -0.05, 0.68]]}, {"site": "H3", "mean": 0.65, "tensor": [[0.35, 0.05, 0.11], [0.04, 0.57, 0.36], [0.11, 0.51, 1.04]]}, {"site": "H4", "mean": 0.57, "tensor": [[0.36, -0.01, -0.02], [0.01, 0.34, -0.14], [-0.11, -0.17, 1.0]]}, {"site": "H5", "mean": 0.59, "tensor": [[0.79, -0.16, 0.22], [-0.17, 0.38, -0.08], [0.4, -0.11, 0.58]]}, {"site": "H6", "mean": 0.52, "tensor": [[0.35, 0.05, 0.02], [-0.03, 0.66, 0.14], [-0.02, 0.25, 0.53]]}, {"site": "H7", "mean": 0.12, "tensor": [[0.12, 0.01, 0.02], [0, 0.16, 0], [-0.02, 0, 0.08]]}, {"site": "H8", "mean": 0.63, "tensor": [[1.14, -0.07, 0.29], [-0.03, 0.33, -0.02], [0.43, -0.05, 0.42]]}, {"site": "H9", "mean": 0.06, "tensor": [[0, 0, -0.05], [-0.01, 0.15, 0], [0, -0.01, 0.03]]}, {"site": "C1", "mean": 1.52, "tensor": [[1.67, -0.03, -0.11], [0, 0.59, -0.04], [-0.04, -0.03, 2.31]]}, {"site": "C2", "mean": 1.55, "tensor": [[2.02, 0.03, 0.63], [0.11, 0.47, 0.07], [0.46, -0.03, 2.17]]}, {"site": "C3", "mean": -0.2, "tensor": [[-0.23, -0.01, -0.31], [0.01, -0.11, 0.03], [-0.14, 0.04, -0.26]]}, {"site": "C4", "mean": -0.1, "tensor": [[0.05, 0, 0.24], [0.01, -0.04, -0.02], [0.07, -0.02, -0.31]]}, {"site": "O1", "mean": -1.33, "tensor": [[-1.93, -0.03, -0.01], [-0.08, -0.62, 0.02], [-0.37, 0.03, -1.42]]}, {"site": "O2", "mean": -1.17, "tensor": [[-0.96, 0.05, -0.06], [0.08, -0.61, 0.05], [-0.31, 0.02, -1.94]]}, {"site": "O3", "mean": -1.12, "tensor": [[-1.31, 0.04, 0.21], [-0.01, -0.58, 0.04], [0.42, 0.05, -1.47]]}, {"site": "O4", "mean": -1.11, "tensor": [[-0.83, 0.01, -0.07], [0.02, -0.87, -0.12], [-0.03, -0.21, -1.63]]}, {"site": "O5", "mean": -1.17, "tensor": [[-1.35, -0.02, 0.05], [-0.02, -0.93, -0.15], [-0.03, -0.19, -1.24]]}, {"site": "O6", "mean": -1.41, "tensor": [[-1.29, 0, -0.81], [-0.06, -0.75, -0.09], [-0.47, 0.04, -2.18]]}, {"site": "O7", "mean": -1.04, "tensor": [[-1.04, 0.06, -0.08], [0.11, -0.92, 0.01], [-0.13, -0.03, -1.15]]}], "infrared_active_frequencies_cm-1": [56, 85, 103, 111, 118, 128, 139, 166, 174, 184, 208, 214, 232, 244, 246, 281, 296, 313, 336, 364, 429, 501, 559, 580, 597, 612, 626, 654, 673, 725, 744, 773, 819, 820, 855, 880, 904, 967, 1046, 1098, 1226, 1324, 1384, 1419, 1557, 1585, 1652, 1665, 1685, 1699, 1720, 2242, 3142, 3160, 3370, 3438, 3464, 3482, 3616, 3645], "permittivity_that_each_adds": [0.01, 0.02, 0.2, 0.05, 0.18, 0.01, 0.13, 0.04, 0.1, 0.12, 0.02, 0.06, 0.1, 0.03, 0.05, 0.03, 0.02, 0.0, 0.03, 0.03, 0.0, 0.05, 0.02, 0.03, 0.02, 0.06, 0.03, 0.04, 0.02, 0.0, 0.03, 0.02, 0.0, 0.0, 0.01, 0.01, 0.0, 0.0, 0.0, 0.01, 0.01, 0.0, 0.01, 0.0, 0.06, 0.03, 0.0, 0.01, 0.01, 0.0, 0.01, 0.03, 0.0, 0.0, 0.01, 0.02, 0.01, 0.0, 0.01, 0.01], "other_optical_frequencies_cm-1": [54, 68, 75, 92, 108, 115, 120, 133, 141, 146, 160, 161, 187, 200, 220, 227, 236, 258, 283, 290, 294, 328, 356, 433, 486, 553, 594, 608, 611, 623, 658, 666, 740, 749, 783, 805, 817, 897, 904, 909, 966, 1041, 1135, 1228, 1323, 1385, 1420, 1553, 1580, 1651, 1678, 1682, 1697, 1739, 2173, 3141, 3161, 3368, 3437, 3466, 3479, 3618, 3651], "highest_polar_longitudinal_frequency_cm-1": 3663}, "structure": {"cell": {"a": 5.858, "b": 6.078, "c": 11.143, "alpha": 103.76, "beta": 91.23, "gamma": 99.19}, "sites": [["Na", "2i", 0.2465, 0.4596, 0.0691], ["H", "2i", 0.0928, 0.2479, 0.4947], ["H", "2i", 0.1761, 0.1637, 0.2309], ["H", "2i", 0.1832, 0.8993, 0.0473], ["H", "2i", 0.1801, 0.7894, 0.906], ["H", "2i", 0.2408, 0.3621, 0.8272], ["H", "2i", 0.3644, 0.1642, 0.8366], ["H", "2i", 0.4231, 0.6904, 0.3574], ["H", "2i", 0.432, 0.1593, 0.199], ["H", "2i", 0.4809, 0.2266, 0.4306], ["C", "2i", 0.0571, 0.6888, 0.3503], ["C", "2i", 0.1897, 0.8077, 0.6485], ["C", "2i", 0.2837, 0.7165, 0.4193], ["C", "2i", 0.3385, 0.7643, 0.5413], ["O", "2i", 0.0271, 0.2029, 0.3693], ["O", "2i", 0.0485, 0.6382, 0.2364], ["O", "2i", 0.131, 0.2847, 0.5908], ["O", "2i", 0.1421, 0.7533, 0.9843], ["O", "2i", 0.2781, 0.1572, 0.1621], ["O", "2i", 0.2881, 0.8525, 0.7548], ["O", "2i", 0.3773, 0.3293, 0.8676]], "relaxed_in": "r²SCAN+rVV10", "starting_structure": "a measured one from the Crystallography Open Database"}, "ground_state": {"method": "r²SCAN+rVV10", "program": "dft", "energy_above_hull_meV_per_atom": 103, "magnetic_order": "none"}, "notes_on_the_results": {"notes": ["Of the 1.82 that the ions add to the mean permittivity, 0.20 comes from the vibration at 103 cm⁻¹ (kinetic energy 44% O, 40% C and 12% H) and 0.18 from that at 118 cm⁻¹ (72% O and 16% Na). The polar vibrations' mean frequency, weighted by what each adds and taken over inverse squares, is 174 cm⁻¹. That leaves out those under 103 cm⁻¹, which together add only 0.04.", "The lowest optical vibration's kinetic energy is 64% O and 31% C, and the highest one's 94% H.", "A proton lies in a short hydrogen bond, which harmonic vibrations describe poorly.", "The structure's symmetry forbids piezoelectricity."], "on_the_method": {"known_error": "In our tests against measurements, in r²SCAN, electronic permittivities of main-group and closed-shell compounds were typically 4% too high (65 crystals), and static ones under 20 were 4% off (85, mostly measured at room temperature), but no tested crystal was molecular or hydrogen-bonded."}}, "run_times": {"this_property": ["r²SCAN+rVV10 finite-difference Γ-point phonons with their ground state (42 atoms, 30 k-points): 12 min on 16 vCPUs (Intel Xeon).", "r²SCAN DFPT permittivity and Born charges with their ground state (42 atoms, 30 k-points, further k-points of its own for the field's response): 44 s on 16 vCPUs (Intel Xeon).", "Together these used 3.3 vCPU-hours."]}}